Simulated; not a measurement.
{"formula": "Cd2ZnTe2Se", "space_group": "Cmc2_1", "property": "point defect", "of": {"defect": "Mn on Zn's site"}, "method": {"name": "HSE06 supercell at one k-point, with the atoms held where r²SCAN+rVV10 left them after a search in PBEsol, and corrected for its size", "program": "VASP 6.6.1, with our DFT code for the band gap and the permittivities, and pydefect 0.10.1 for the correction", "known_error": "Twelve levels of V to Ni in five semiconductors, none an oxide or halide, lay 0.2 eV too near the valence band on average and up to 0.75."}, "notes": ["Charges from +3 to −3 were calculated, in a supercell of 48 atoms whose images lie 10.4 Å apart. There, at one mean-value k-point, away from Γ, VASP relaxed 38 defect structures with PBEsol, and then, with r²SCAN+rVV10, the best at each charge that the defect held. A relaxation stops, often at its first step in the second functional, once it is predicted to gain under 4 meV more in the first or 8 meV in the second, and that gain is counted. One that runs out of steps may have up to 50 meV left. The size correction (after Kumagai and Oba) uses a static permittivity of 10.0 to 10.5 by axis.", "Where Mn has a partly filled d or f shell, its levels are less sure, since its structures and spins come from semilocal functionals, and a hybrid too can misplace such a shell.", "Only the nearest neighbours are listed, so longer bonds may be left out.", "The remaining notes are on the crystal's structure and ground state.", "The gap in r²SCAN+rVV10 is typically 20 to 30% too narrow, by our tests.", "With spin–orbit coupling a gap in r²SCAN+rVV10 is usually too narrow, so it needn't be nearer the real one than the gap without."], "values": {"host_band_gap_eV": 1.75, "stable_charges": [0], "transition_levels": []}, "structure": {"cell": {"a": 13.283, "b": 7.594, "c": 7.158}, "sites": [["Cd", "8b", 0.1564, 0.1779, 0], ["Zn", "4a", 0, 0.3558, 0.4768], ["Te", "8b", 0.1562, 0.1794, 0.6063], ["Se", "4a", 0, 0.3562, 0.1321]], "relaxed_in": "r²SCAN+rVV10", "starting_structure": "a calculated one from the Alexandria database"}, "ground_state": {"method": "r²SCAN+rVV10", "program": "our DFT code", "energy_above_hull_meV_per_atom": 30, "magnetic_order": "none"}, "notes_on_the_results": {"notes": ["VASP then ran HSE06 on two of the defect's structures and on the perfect cell, with the atoms held. Those are the states that were stable in r²SCAN or might become so, with any other spin that lay lowest in PBEsol but that neither of the two could hold, and the hybrid hasn't tested any other charge. The valence-band top is the perfect cell's highest level, moved by r²SCAN's step from its k-point to the true top, and the gap of 1.7 eV is HSE06's by our DFT code. These values leave out spin–orbit coupling, which narrows the ground state's gap by 0.20 eV.", "The defect is neutral at every Fermi level, with no level found in the gap. No positive state was found to be stable in the gap. No negative state was found to be stable in the gap.", "Counting from the valence-band top, the study from r²SCAN+rVV10's energies, in the same gap, has no level in the gap.", "At a charge of 0, with five unpaired electrons and 98% of the atoms' spin on one Mn, it has 2 Se at 2.51 Å and 2 Te at 2.73 Å, where Zn had 2 Se at 2.46 Å and 2 Te at 2.64 Å.", "In HSE06 some of the charge is in a band at a charge of +1, so that state is left out."]}, "run_times": {"this_property": ["Our DFT code, r²SCAN single point, 2 runs (12 atoms): 11 s (36 k-points) and 20 s (120 k-points) on 4 vCPUs (AMD EPYC 9R45).", "Our DFT code, r²SCAN single point with band energies, 3 runs (12 atoms): from 31 s (64 k-points, bands at 4 k-points) to 43 s (36 k-points, bands at 51 k-points) on 4 vCPUs (Intel Xeon), summing to 1.9 min.", "Our DFT code, HSE06 single point (12 atoms, 48 k-points): 3.2 min on 16 vCPUs (AMD EPYC).", "Our DFT code, r²SCAN DFPT Γ-point phonons, permittivity and Born charges with their ground state (12 atoms, 72 k-points, 6×6×6 k-mesh for the density and further k-points of its own for the field's response): 3.8 min on 16 vCPUs (Intel Xeon).", "pydefect, finite-size charge corrections, 43 runs: 2 to 3 s each on 4 vCPUs, summing to 1.7 min.", "Its runs, timed or not, include those on the perfect crystal, and the semilocal search for the defect's structures."]}}